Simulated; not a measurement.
{"material": "amorphous H₅₀Si₃₂N₁₈ at 1.859 g/cm³", "nominal_atomic_percent": {"H": 50.0, "N": 18.0, "Si": 32.0}, "how_its_cells_were_made": "Learned potentials (NEPs) cooled 6 melts of about 155 atoms (starting temperature 2700 to 3400 K) at 6.1 to 30 K/ps, at the stated density. Of several coolings of each, the amorphous one of lowest energy was annealed by the learned potential PET-MAD. The amorphous ones were 6 from the NEP fitted to PBEsol. VASP, in r²SCAN+rVV10 without spin, then relaxed each glass's atoms at 0 K. Springs hindered gas molecules from forming while it was hot. The density is an input. So fast a quench leaves far more dangling bonds than a real film has, and the composition may really crystallise or unmix.", "remarks": ["Some of these results are doubtful; see the notes after them."], "cell": "Number 3 of 4. One cell's values scatter about the glass's.", "atoms_in_the_cell": {"H": 78, "N": 28, "Si": 50}, "structure": {"method": "A learned potential's quench, last relaxed in r²SCAN+rVV10 by our DFT code.", "cubic_cell_side_angstrom": 11.876, "positions_angstrom": {"H": [[0.66, 1.08, 4.41], [7.44, 9.29, 4.02], [10.8, 5.21, 4.19], [4.48, 7.36, 1.42], [5.35, 2.53, 6.22], [7.79, 2.29, 0.62], [2.12, 9.81, 7.7], [1.21, 11.35, 8.53], [3.76, 6.09, 9.6], [6.75, 4.97, 6.65], [4.11, 5.79, 7.13], [8.41, 2.46, 3.21], [1.53, 6.65, 10.16], [11.19, 4.91, 11.84], [4.42, 7.76, 3.55], [3.85, 1.84, 10.65], [11.23, 7.95, 1.19], [4.06, 0.0, 2.62], [10.27, 3.07, 1.23], [9.74, 1.22, 0.6], [2.47, 6.77, 2.97], [1.01, 6.4, 0.86], [4.98, 1.48, 0.84], [3.89, 3.8, 1.83], [0.86, 8.32, 11.32], [11.61, 10.48, 0.66], [1.33, 4.14, 1.18], [10.5, 1.0, 3.08], [10.17, 7.27, 5.87], [3.93, 8.07, 8.43], [7.86, 1.45, 5.86], [7.68, 0.04, 0.84], [0.8, 1.15, 2.0], [11.5, 11.24, 6.66], [9.61, 7.33, 8.01], [7.57, 6.95, 7.64], [4.69, 4.11, 4.07], [11.19, 6.04, 9.29], [0.63, 5.28, 3.24], [0.42, 3.18, 6.22], [3.51, 3.78, 6.05], [1.1, 11.28, 10.95], [11.48, 9.92, 9.49], [2.56, 2.18, 0.56], [11.05, 8.75, 7.63], [3.38, 11.69, 0.03], [10.95, 8.03, 9.92], [11.8, 3.04, 3.25], [5.75, 8.01, 6.82], [9.77, 0.49, 5.44], [3.93, 8.66, 11.46], [9.94, 4.86, 2.11], [4.57, 9.63, 10.06], [4.85, 4.28, 11.0], [11.83, 10.49, 3.82], [9.45, 5.65, 10.67], [3.24, 11.0, 9.45], [11.08, 7.7, 3.52], [8.95, 10.93, 3.07], [7.3, 4.48, 11.8], [8.86, 7.51, 4.36], [9.89, 3.42, 5.53], [6.82, 7.67, 1.47], [1.62, 7.3, 7.55], [3.22, 6.31, 0.08], [6.45, 11.7, 3.04], [6.07, 2.2, 2.64], [1.37, 1.24, 6.41], [5.21, 0.51, 5.66], [1.62, 10.97, 5.51], [6.53, 6.1, 3.93], [5.83, 5.44, 1.72], [5.49, 6.8, 11.24], [6.96, 3.18, 7.28], [8.83, 5.55, 5.52], [7.76, 8.03, 6.05], [2.97, 2.49, 3.66], [6.69, 2.98, 4.81]], "N": [[5.34, 9.8, 1.63], [11.16, 5.38, 6.81], [6.72, 0.69, 8.09], [9.1, 2.08, 8.14], [9.41, 3.3, 10.66], [6.66, 2.68, 10.11], [8.95, 4.89, 8.29], [11.16, 0.68, 9.45], [4.89, 10.15, 4.41], [2.39, 4.19, 10.66], [4.29, 3.38, 8.61], [5.66, 0.04, 10.61], [1.8, 1.99, 8.98], [9.69, 9.71, 5.6], [2.0, 5.92, 5.43], [6.35, 5.35, 9.23], [0.23, 2.57, 11.27], [6.9, 9.35, 11.34], [8.4, 0.52, 10.27], [3.32, 8.3, 5.88], [9.17, 11.27, 7.83], [2.31, 9.37, 3.56], [11.34, 3.41, 8.73], [6.92, 9.92, 8.95], [1.88, 4.52, 7.88], [0.54, 8.56, 5.5], [4.55, 10.35, 7.2], [7.08, 10.58, 6.15]], "Si": [[6.68, 6.65, 10.38], [11.87, 1.56, 3.18], [1.68, 3.25, 0.05], [8.72, 6.55, 11.56], [2.71, 5.91, 10.63], [5.52, 3.93, 9.74], [8.96, 5.96, 1.9], [7.69, 8.68, 9.89], [7.45, 11.0, 7.76], [3.11, 10.89, 7.98], [0.31, 11.19, 9.7], [5.41, 10.93, 5.83], [10.73, 3.5, 11.78], [6.81, 1.0, 9.79], [9.53, 0.62, 8.97], [8.91, 0.15, 0.01], [2.0, 5.58, 3.71], [10.83, 8.53, 6.18], [10.19, 10.17, 0.32], [4.18, 2.58, 7.09], [0.27, 4.09, 7.37], [10.05, 11.23, 6.34], [9.62, 3.47, 8.95], [1.09, 9.93, 4.59], [2.04, 9.65, 1.8], [4.41, 0.8, 11.52], [5.19, 10.95, 2.89], [7.81, 3.18, 11.32], [2.61, 3.52, 9.12], [4.44, 8.6, 7.15], [9.8, 8.45, 10.75], [7.04, 3.04, 3.38], [1.8, 7.56, 6.1], [8.0, 9.32, 5.39], [9.65, 7.77, 3.13], [5.86, 10.25, 10.3], [10.15, 4.88, 5.47], [0.19, 2.13, 9.62], [2.88, 5.13, 6.65], [7.66, 1.9, 7.24], [4.0, 8.73, 1.06], [3.76, 8.85, 4.3], [0.81, 7.89, 0.88], [8.91, 9.73, 2.18], [6.9, 5.29, 2.74], [3.48, 3.83, 3.25], [7.38, 5.51, 7.87], [2.34, 1.15, 7.52], [6.87, 9.13, 1.16], [10.26, 6.03, 8.15]]}}, "density": {"method": "It's an input.", "g_per_cm3": 1.86}, "pressure": {"method": "The static pressure at that density, in r²SCAN+rVV10 by our DFT code.", "known_error": "It was within 1.5 GPa of VASP's in 19 films. It depends on the quench, and isn't a prediction of a deposited film's stress.", "gpa": 4.2}, "thermal_conductivity": {"method": "Calculated by the harmonic theory of Allen and Feldman, in r²SCAN+rVV10 without spin, by our plane-wave PAW DFT code. That relaxed the cell's atoms again at its volume, to 0.003 eV/Å, and found its force constants by perturbation theory, at 500 eV and the k-point (¼, ¼, ¼). They were interpolated to 4×4×4 wavevectors, with the long-ranged forces of the Born charges. A mode's diffusivity sums its couplings to the others by the heat flux, and we gave that sum's delta function a Gaussian's standard deviation of 1.5 meV, which is four spacings of the lower half of the modes. The modes have Bose–Einstein statistics, and the structure is frozen at every temperature. Anharmonicity, the long free paths of sound waves, any electrons' heat and a film's interfaces are left out.", "known_error": "It failed its check, and can read far too low. For 17 films of silicon nitride, silicon and carbon at room temperature, it gave a median 0.7 of the measured value, and 0.4 to 1.0 for eight in ten. It told them apart no better than one constant does. Hydrogenated silicon came out at a third of the measured value, and a bulk diamond-like carbon at under a tenth. Three carbon films read 0.8 to 1.5 at room temperature, and 0.4 to 0.9 at 100 K.", "at_300_k_w_per_m_k": 0.507, "along_x_y_and_z_at_300_k_w_per_m_k": [0.595, 0.519, 0.408], "by_temperature_w_per_m_k": {"100 K": 0.261, "150 K": 0.347, "200 K": 0.412, "250 K": 0.464, "300 K": 0.507, "400 K": 0.57, "500 K": 0.611, "600 K": 0.638}}, "dielectric_response": {"method": "Perturbation theory in r²SCAN+rVV10 by our DFT code, on a shifted 2×2×2 mesh, with the ions' part from the harmonic modes at Γ. One soft mode can dominate that part in a cell.", "known_error": "These weren't checked against measurements, and defect levels in a quenched cell's gap can inflate them. In 16 cells the electronic constant was a median 7% above that of a method in VASP, and the static one 11%.", "electronic_dielectric_constant": 3.94, "static_dielectric_constant": 5.92, "mean_born_charges_e": {"H": -0.43, "N": -2.42, "Si": 2.02}}, "notes_on_the_results": {"remarks": ["At this density 2 of the 6 melts ended with a large hole, or with no network that runs through the cell in all three directions, and are left out.", "The cells together hold free molecules, which a real film might lose: 2 H4Si."]}, "run_times": ["r²SCAN+rVV10 relaxation, perturbation theory with a field and Allen–Feldman sums in our DFT code (156 atoms): 2,130 s on 16 vCPUs (AMD EPYC)."]}